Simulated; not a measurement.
{"formula": "CsH2PO4", "space_group": "P2_1/m", "property": "relaxed structure and formation energy", "method": {"name": "r²SCAN", "program": "dft", "known_error": "On oxides and halides in our tests, it missed measured formation enthalpies by 0.07 eV per atom and volumes by 1% on average. Its competing phases and elements may have used one too. Put on one zero, their energies agreed within 0.13 meV per atom in nine of ten, but about one magnetic run in fifty ended in another state."}, "notes": ["A learned potential took the relaxation's first steps, and DFT finished it. No distortion of lower symmetry was looked for, except any that an order of spins or orbitals brings, so the crystal may be unstable against one.", "The hull is built from a list of measured and predicted phases of these elements, in the same method. Most of those were relaxed by a learned potential and then loosely by DFT, which in a few left the potential's cell as it was.", "The formation energy leaves out zero-point energy, which matters with so much hydrogen.", "A label such as H1 counts that element's sites, in the structure's order.", "The formation energy is relative to bcc Cs, H₂ molecules, black P (measured enthalpies usually start from red P or else from white P, which lies higher) and O₂ molecules.", "The gap in r²SCAN is typically 20 to 30% too narrow, by our tests."], "values": {"formation_energy_eV_per_atom": -1.958, "energy_above_hull_meV_per_atom": 5, "cohesive_energy_eV_per_atom": 4.47, "band_gap_eV": 5.98, "gap_is_direct": false, "least_direct_gap_eV": 6.09, "density_g_per_cm3": 3.29, "volume_Å3_per_atom": 14.51, "magnetic_order": "none", "dimensions_of_bonding": 3, "is_polar": false, "nearest_neighbours_Å": {"H–O": 1.0, "P–O": 1.5, "Cs–O": 3.14}, "neighbours": {"Cs": "13 O at 3.14 to 3.91 Å", "H1": "2 O at 1.20 Å (180° apart)", "H2": "1 O at 1.00 Å, facing 1 O at 1.55 Å (O–H···O 172°)", "P": "4 O (1 at 1.50, 2 at 1.55 and 1 at 1.58 Å)", "O1": "1 P at 1.50 Å and 3 Cs (1 at 3.14 and 2 at 3.33 Å)", "O2": "1 H at 1.00 Å, 1 P at 1.58 Å and 4 Cs (1 at 3.27, 2 at 3.60 and 1 at 3.91 Å)", "O3": "1 H at 1.20 Å, 1 P at 1.55 Å and 3 Cs (1 at 3.14, 1 at 3.39 and 1 at 3.43 Å)"}, "shortest_distances_of_other_pairs_Å": {"Cs–P": 3.88}, "lowest_mixture_of_other_formulas": [{"formula": "Cs3(HPO4)(H2PO4)", "space_group": "Cm", "share_of_atoms": 0.5, "formation_energy_eV_per_atom": -2.09, "structure_is_by_analogy": true}, {"formula": "Cs(H3PO4)(H2PO4)", "space_group": "P2_1/c", "share_of_atoms": 0.5, "formation_energy_eV_per_atom": -1.805, "structure_is_from": "the Materials Project"}], "energy_above_that_mixture_meV_per_atom": -11}, "measured": ["Measured at an unlisted temperature, in space group P2_1: a = 4.883 Å, b = 6.372 Å, c = 7.906 Å and β = 107.73° (Itoh et al., Journal of the Physical Society of Japan 52, 2626, 1983; COD 1535907). That crystal had deuterium in place of hydrogen. The relaxed volume is 0.9% smaller. The relaxed crystal is more symmetric than the measured one: its cell's shape differs by strains of up to 1.1%, and its atoms are displaced by up to 0.21 Å.", "The measured linear thermal expansion is 26.8 × 10⁻⁶/K, at 298 K, by x-ray diffraction, on a powder (Kislitsyn, thesis, 2009).", "The measured linear thermal expansion is 66.2 × 10⁻⁶/K, along b, at 298 K, by x-ray diffraction, on a powder (Kislitsyn, thesis, 2009). In this crystal's measurements, a should be the shortest and c the longest. They haven't been renamed to suit the calculated cell, which may name its axes otherwise, as may the papers.", "Measured: density 3.2 g/cm³ (monoclinic).", "Measured: formation enthalpy -374 kcal/mol (298 K).", "Measured: formation enthalpy -374 kcal/mol, or -2.027 eV/atom (298 K).", "Measured: volume 14.67 Å³/atom (diffraction)."], "structure": {"cell": {"a": 4.916, "b": 6.296, "c": 7.907, "beta": 108.39}, "sites": [["Cs", "2e", 0.4717, 0.25, 0.7341], ["H", "2a", 0, 0, 0], ["H", "2e", 0.676, 0.25, 0.3502], ["P", "2e", 0.028, 0.25, 0.2325], ["O", "2e", 0.3477, 0.25, 0.3191], ["O", "2e", 0.8908, 0.25, 0.3885], ["O", "4f", 0.0851, 0.5486, 0.8792]], "relaxed_in": "r²SCAN", "before_relaxation": {"source": "a calculated one from the Materials Project", "space_group": "P2_1/m", "cell": {"a": 4.949, "b": 6.589, "c": 8.039, "beta": 107.82}, "sites": [["Cs", "2e", 0.4494, 0.25, 0.7318], ["H", "2a", 0, 0, 0], ["H", "2e", 0.6723, 0.25, 0.345], ["P", "2e", 0.0316, 0.25, 0.2298], ["O", "2e", 0.3501, 0.25, 0.318], ["O", "2e", 0.8885, 0.25, 0.3828], ["O", "4f", 0.0796, 0.5555, 0.8802]]}}, "notes_on_the_results": {"notes": ["The crystal lies 5 meV per atom above another structure of this formula, one from the Materials Project in space group P2_1/c. That structure has a formation energy of −1.963 eV per atom and 14.7 Å³ per atom, and is listed with 32 atoms in its primitive cell. On its own mesh of k-points, that structure's gap is 6.0 eV in r²SCAN. The Materials Project or the COD lists a sample in that space group.", "The relaxed crystal is itself among the listed phases, one from the Materials Project, and the Materials Project or the COD lists a sample in its space group.", "No moments survive from a start with parallel spins.", "The band gap is indirect, from the zone-boundary point k = (0.5, 0, 0) to Γ. The least direct gap lies at Γ. Here k is in the reciprocal axes of the conventional cell."]}, "run_times": {"relaxation_and_ground_state": ["The learned potential PET-MAD, first guess at the structure, which DFT may not use (16 atoms): 13 s on 4 vCPUs (Intel Xeon).", "r²SCAN single point (16 atoms, 40 k-points, spin-polarised): 8 s on 4 vCPUs (AMD EPYC).", "r²SCAN single point (16 atoms, 162 k-points): 5 s on 16 vCPUs (AMD EPYC).", "r²SCAN relaxation (16 atoms, 40 k-points, 7 steps): 14 s on 16 vCPUs (AMD EPYC).", "r²SCAN single point with band energies (16 atoms, 54 k-points, bands at 104 k-points): 6 s on 16 vCPUs (AMD EPYC).", "r²SCAN single point with band energies (16 atoms, 54 k-points, bands at 26 k-points): 6 s on 4 vCPUs (AMD EPYC).", "Together these used 8.5 vCPU-minutes."]}}